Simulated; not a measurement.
{"material": "amorphous Hf₇₄Ta₁₈Ge₈ oxide", "family": "optical oxide films and glasses", "design": {"base": "Hf", "second": "Ta", "second_percent": 18, "third": "Ge", "third_percent": 8, "fourth": null, "fourth_percent": 0}, "nominal_atomic_percent": {"Ge": 2.59, "Hf": 23.95, "O": 67.64, "Ta": 5.83}, "method": "One cell of this glass, which learned potentials quenched from the melt and DFT then relaxed. One cell's values scatter about the glass's. Springs kept the hot anions from pairing. So fast a quench leaves more disorder than a real glass has, and the composition may really crystallise or unmix. VASP then calculated the cells in r²SCAN+rVV10 at one k-point, without spin. A learned potential proposes how the ions follow a strain or a field, and directions in which it slides are pinned. That can leave one cell's modulus a fifth too high. The moduli are Voigt's averages, an upper bound. Neighbours are counted within 1.32 times the cation's usual distance to its three nearest anions, and their means are over the cations. The mean bond length averages each kind of bond's median. The formation energy is from the elements' crystals and molecules, with no correction. The electrons' responses are plain r²SCAN's. The spectrum is of independent electrons on a finer mesh, with the empty bands raised by HSE06's shift. Tauc's line is fitted where α is 30,000 to 200,000 per cm, and no gap is given where it ends well below the cells' lowest transitions. The index is at 633 nm, from ε∞ in a finite field, with that spectrum's dispersion.", "check_against_measurements": {"summary": "Against measurements on dense films and bulk glasses of oxides and oxynitrides, this method's mean error, and its root-mean-square error in a change, were: density 1% low and 5% (45 cases); Young's modulus 18% low and 21% (29 cases); index 1% high and 3% (34 cases); dielectric constant κ 3% low and 37% (76 cases); Tauc gap 13% low and 23% (31 cases, and 1 with no value). Over amorphous materials of all sorts, they were 1% high and 2% for 50 bond lengths, and 1% high and 13% for 53 coordination numbers. No formation energy or thermal conductivity was compared.", "properties": {"density": {"bar": "met", "least_change_taken_as_resolved": "12%"}, "Young's modulus": {"bar": "missed, with an error in a change of 21% (23% among films), against a bar of 11% and 64% for predicting no change", "least_change_taken_as_resolved": "26%"}, "refractive index": {"bar": "missed, with an error in a change of 4.1% among films, against a bar of 3.5% and 19% for predicting no change", "least_change_taken_as_resolved": "7%"}, "dielectric constant κ": {"bar": "missed, with an error in a change of 37% (45% among films), against a bar of 15% and 90% for predicting no change", "least_change_taken_as_resolved": "57%"}, "Tauc gap": {"bar": "missed, with an error in a change of 23%, against a bar of 9% and 39% for predicting no change", "least_change_taken_as_resolved": "26%"}, "mean bond length": {"bar": "missed, with an error in a change of 2.7% among films, against a bar of 2% and 22% for predicting no change", "least_change_taken_as_resolved": "4%"}, "mean coordination number": {"bar": "missed, with an error in a change of 13% (15% among films), against a bar of 10% and 69% for predicting no change", "least_change_taken_as_resolved": "17%"}}}, "atoms_in_the_cell": {"Ge": 2, "Hf": 24, "O": 67, "Ta": 6}, "density_g_per_cm3": 8.899, "youngs_modulus_gpa": 118.154, "mean_coordination": 6.25, "mean_bond_length_angstrom": 2.075, "formation_energy_ev_per_atom": -3.458, "static_dielectric_constant": 19.437, "refractive_index": 2.086, "tauc_gap_ev": 5.245, "bulk_modulus_gpa": 117.485, "shear_modulus_gpa": 44.339, "electronic_dielectric_constant": 4.217, "hse06_gap_between_levels_at_gamma_ev": 5.302, "failures": [], "structure_from_the_learned_potential": {"cubic_cell_side_angstrom": 10.75, "positions_angstrom": {"Ge": [[10.021, 4.772, 2.045], [3.901, 0.851, 0.592]], "Hf": [[8.871, 1.074, 10.092], [7.064, 4.935, 4.056], [8.014, 6.741, 0.853], [3.433, 7.075, 6.25], [4.594, 4.85, 1.902], [6.637, 9.357, 10.337], [6.406, 0.113, 2.365], [3.071, 1.81, 7.781], [10.595, 2.357, 7.11], [1.9, 4.132, 4.516], [8.025, 3.852, 9.038], [0.96, 7.42, 3.804], [5.457, 7.7, 2.88], [6.529, 0.628, 7.789], [0.276, 7.351, 10.278], [5.547, 6.209, 9.734], [0.731, 1.906, 2.052], [1.296, 0.352, 9.897], [4.658, 2.471, 3.98], [9.827, 9.362, 7.855], [9.591, 9.815, 2.052], [3.663, 8.891, 8.851], [0.21, 5.794, 7.301], [1.17, 0.158, 4.946]], "O": [[1.832, 9.01, 4.48], [0.799, 4.081, 6.248], [0.204, 9.85, 6.395], [1.376, 2.259, 3.873], [0.306, 0.072, 3.045], [10.454, 0.518, 0.605], [4.437, 7.058, 8.241], [5.045, 1.921, 7.333], [6.128, 4.615, 8.3], [1.584, 1.527, 6.481], [7.186, 1.992, 9.232], [3.537, 0.567, 4.774], [6.059, 10.279, 6.206], [7.25, 7.255, 3.839], [4.002, 4.894, 10.587], [9.355, 2.937, 10.165], [9.411, 8.301, 0.593], [5.958, 9.563, 3.764], [2.142, 1.016, 0.993], [3.548, 6.702, 2.004], [0.531, 5.268, 3.168], [8.405, 3.288, 4.237], [8.022, 10.188, 8.899], [8.426, 5.434, 2.508], [5.957, 3.583, 2.662], [5.529, 0.118, 0.443], [9.892, 3.071, 1.999], [10.091, 1.374, 5.353], [6.913, 8.643, 1.567], [1.795, 6.905, 7.319], [2.31, 6.141, 4.751], [7.162, 7.505, 9.779], [3.686, 9.077, 6.747], [2.571, 10.704, 8.354], [5.984, 6.277, 1.184], [10.032, 7.275, 8.479], [10.515, 6.827, 5.495], [3.332, 3.795, 3.034], [4.788, 5.666, 6.158], [1.166, 8.085, 1.713], [9.765, 8.267, 3.512], [3.49, 3.259, 5.573], [4.755, 8.091, 10.535], [3.028, 9.976, 10.626], [6.361, 1.309, 4.079], [1.082, 5.281, 9.314], [7.518, 5.171, 10.376], [5.279, 5.772, 3.595], [9.529, 4.091, 7.718], [10.214, 0.763, 8.502], [3.386, 3.878, 8.097], [8.099, 5.754, 5.656], [1.351, 2.415, 8.935], [4.553, 1.31, 2.234], [8.431, 8.636, 6.464], [5.38, 9.972, 8.792], [7.957, 0.0, 0.832], [3.666, 1.989, 9.968], [4.371, 7.968, 4.637], [2.277, 7.623, 10.07], [7.928, 1.598, 6.633], [1.588, 3.55, 0.787], [6.029, 3.541, 5.324], [0.365, 9.333, 9.534], [8.4, 0.184, 3.304], [4.092, 9.249, 2.182], [10.041, 5.846, 0.623]], "Ta": [[8.681, 7.448, 5.087], [4.613, 9.813, 5.188], [2.314, 3.986, 9.915], [4.981, 4.017, 6.87], [8.227, 1.584, 4.754], [2.999, 8.24, 1.077]]}}, "structure_relaxed_by_dft": {"cubic_cell_side_angstrom": 10.711, "positions_angstrom": {"Ge": [[10.01, 4.672, 1.974], [3.891, 0.957, 0.535]], "Hf": [[8.853, 1.116, 10.098], [7.026, 4.842, 3.979], [7.999, 6.727, 0.907], [3.405, 7.099, 6.218], [4.553, 4.837, 1.899], [6.636, 9.345, 10.298], [6.297, 0.05, 2.326], [2.954, 1.928, 7.55], [10.327, 2.299, 6.987], [1.829, 4.1, 4.512], [8.006, 3.886, 9.045], [0.936, 7.344, 3.778], [5.468, 7.648, 2.899], [6.498, 0.712, 7.83], [0.328, 7.307, 10.22], [5.542, 6.23, 9.712], [0.727, 1.808, 2.055], [1.272, 0.37, 9.76], [4.548, 2.426, 3.974], [9.714, 9.257, 7.848], [9.506, 9.748, 2.034], [3.671, 8.903, 8.815], [0.253, 5.73, 7.324], [1.095, 0.088, 4.929]], "O": [[1.807, 8.902, 4.54], [0.743, 4.0, 6.235], [0.067, 9.778, 6.351], [1.456, 2.172, 3.845], [0.312, 10.701, 3.009], [10.41, 0.451, 0.591], [4.44, 7.07, 8.2], [5.004, 1.946, 7.352], [6.132, 4.656, 8.266], [1.385, 1.449, 6.448], [7.167, 2.039, 9.257], [3.565, 0.551, 4.848], [6.236, 10.382, 6.167], [7.299, 7.112, 3.69], [3.999, 4.967, 10.552], [9.368, 2.976, 10.144], [9.407, 8.278, 0.563], [6.059, 9.454, 3.816], [2.093, 1.101, 0.844], [3.567, 6.745, 2.027], [0.504, 5.187, 3.167], [8.311, 3.172, 4.18], [8.018, 10.186, 8.885], [8.397, 5.275, 2.439], [5.89, 3.532, 2.609], [5.523, 0.214, 0.378], [9.858, 2.964, 1.998], [9.985, 1.314, 5.183], [6.93, 8.639, 1.567], [1.771, 6.97, 7.309], [2.283, 6.087, 4.759], [7.177, 7.498, 9.763], [3.779, 9.095, 6.736], [2.661, 0.066, 8.306], [5.963, 6.279, 1.201], [9.974, 7.19, 8.461], [10.45, 6.722, 5.477], [3.31, 3.833, 3.097], [4.703, 5.636, 6.091], [1.203, 8.077, 1.736], [9.725, 8.185, 3.493], [3.397, 3.153, 5.638], [4.779, 8.115, 10.491], [3.043, 9.994, 10.582], [6.237, 1.255, 4.025], [1.111, 5.278, 9.275], [7.489, 5.178, 10.384], [5.252, 5.721, 3.595], [9.468, 4.109, 7.692], [10.183, 0.785, 8.486], [3.361, 3.938, 8.042], [8.005, 5.649, 5.609], [1.415, 2.411, 8.925], [4.424, 1.274, 2.24], [8.334, 8.481, 6.477], [5.408, 9.954, 8.733], [7.898, 0.038, 0.841], [3.764, 2.245, 10.023], [4.383, 7.98, 4.636], [2.334, 7.618, 10.081], [8.053, 1.688, 6.719], [1.597, 3.626, 0.852], [5.942, 3.481, 5.286], [0.414, 9.262, 9.409], [8.315, 0.145, 3.298], [4.258, 9.283, 2.137], [10.041, 5.839, 0.633]], "Ta": [[8.642, 7.334, 5.07], [4.74, 9.818, 5.212], [2.367, 3.95, 9.927], [4.971, 4.032, 6.872], [8.078, 1.496, 4.759], [3.032, 8.291, 1.093]]}}, "run_times": ["melt and quench on the learned potential PET-MAD-S 1.6 (with VASP's single points, to correct its pressure), 6 runs (99 to 102 atoms): 7,184 to 9,713 s each on 4 vCPUs (AMD EPYC).", "r²SCAN+rVV10 relaxation in VASP, 6 runs (99 to 102 atoms): 444 to 2,945 s each on 16 vCPUs (AMD EPYC, Intel Xeon).", "r²SCAN response to a field in VASP, 4 runs (99 to 102 atoms): 1,216 to 2,168 s each on 16 vCPUs (AMD EPYC).", "r²SCAN+rVV10 force constants in VASP, 4 runs (99 to 102 atoms): 700 to 3,283 s each on 16 vCPUs (AMD EPYC).", "r²SCAN+rVV10 elastic constants in VASP, 6 runs (99 to 102 atoms): 1,447 to 2,281 s each on 16 vCPUs (AMD EPYC).", "HSE06 levels in VASP, 4 runs (99 to 102 atoms): 168 to 355 s each on 16 vCPUs (AMD EPYC, Intel Xeon).", "r²SCAN optical spectrum in VASP, 4 runs (99 to 102 atoms): 541 to 974 s each on 16 vCPUs (AMD EPYC)."]}